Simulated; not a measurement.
{"formula": "Al2O3", "space_group": "Pna2_1", "property": "point defect", "of": {"defect": "S on O's site", "site": ["O", "4a", 0.0204, 0.8243, 0.1288]}, "method": {"name": "DD-RSH-CAM supercell at one k-point, with the atoms held where r²SCAN left them after a search in PBEsol, and corrected for its size", "program": "VASP 6.6.1, with our DFT code for the band gap and the permittivities, and pydefect 0.10.1 for the correction", "known_error": "This sort of defect wasn't checked systematically, but donors' levels deeper than 0.1 eV were 0.4 eV from measured ones on average, and anion vacancies' 0.2 eV."}, "notes": ["No charge more positive than +4 was calculated, though it may reach one, so a level may be missing. An electron that might trap itself beside it wasn't sought. Only the nearest neighbours are listed, so longer bonds may be left out.", "The remaining notes are on the crystal's structure and ground state.", "A real form can lie above another if it is made at high pressure or temperature. DFT can also misrank two forms, as r²SCAN puts rutile above anatase, and hcp Co above bcc.", "The gap in r²SCAN is typically 20 to 30% too narrow, by our tests."], "caution": "Some of these results are doubtful; see the notes after them.", "structure": {"cell": {"a": 4.837, "b": 8.312, "c": 8.937}, "sites": [["Al", "4a", 0.1732, 0.0305, 0], ["Al", "4a", 0.1837, 0.66, 0.0098], ["Al", "4a", 0.1861, 0.346, 0.7881], ["Al", "4a", 0.177, 0.3476, 0.2007], ["O", "4a", 0.0204, 0.8243, 0.1288], ["O", "4a", 0.0216, 0.4881, 0.6353], ["O", "4a", 0.0186, 0.1685, 0.1411], ["O", "4a", 0.1567, 0.6686, 0.3742], ["O", "4a", 0.157, 0.999, 0.4054], ["O", "4a", 0.1567, 0.3388, 0.3997]], "relaxed_in": "r²SCAN", "starting_structure": "a measured one from the Crystallography Open Database"}, "values": {"host_band_gap_eV": 9.08, "stable_charges": [4, 2, 0], "further_charges_may_be_stable": true, "transition_levels": [{"charges": "+4/+2", "above_valence_band_eV": 2.51, "below_conduction_band_eV": 6.57}, {"charges": "+2/0", "above_valence_band_eV": 3.01, "below_conduction_band_eV": 6.07}]}, "ground_state": {"method": "r²SCAN", "program": "our DFT code", "energy_above_hull_meV_per_atom": 25, "magnetic_order": "none"}, "notes_on_the_results": {"notes": ["Charges from +4 to −2 were calculated, in a supercell of 80 atoms whose images lie 9.6 Å apart. There, at one mean-value k-point, away from Γ, VASP relaxed 25 defect structures with PBEsol, and then, with r²SCAN, the best at each charge that the defect held. A relaxation stops, often at its first step in the second functional, once it is predicted to gain under 4 meV more in the first or 8 meV in the second, and that gain is counted. One that runs out of steps may have up to 50 meV left. The size correction (after Kumagai and Oba) uses a static permittivity of 11.0 to 11.5 by axis. Of three sites it is on the one that is lowest at a charge of 0, by 0.21 and 0.51 eV in PBEsol. Its other charges were started only there, and on another site its levels may differ. Of the six sites that O has, only three were calculated.", "VASP then ran DD-RSH-CAM on six of the defect's structures and on the perfect cell, with the atoms held. Those are the states that were stable in r²SCAN or might become so, and the hybrid hasn't tested any other charge. The valence-band top is the perfect cell's highest level, moved by r²SCAN's step from its k-point to the true top, and the gap of 9.1 eV is DD-RSH-CAM's by our DFT code. DD-RSH-CAM's share of exact exchange falls from 100% at short range to 33% at long range, which is the inverse of the crystal's electronic permittivity, and is half way between at 0.3 Å.", "As the Fermi level rises through the gap, the defect's charge goes from +4 to +2, then 0. (+4/+2) lies 2.51 eV above the valence-band top and 6.57 eV below the conduction-band bottom. It takes more than one electron at once (negative U), and there the charge +3 lies 0.77 eV higher. (+2/0) lies 3.01 eV above the valence-band top and 6.07 eV below the conduction-band bottom. It takes more than one electron at once (negative U), and there the charge +1 lies 0.28 eV higher. No negative state was found to be stable in the gap.", "Counting from the valence-band top, the study from r²SCAN's energies, in HSE06's gap of 7.0 eV, has (+4/+2) at 1.00 eV; (+2/+1) unsettled at 1.36 eV; (+1/0) at 1.85 eV. That puts (+4/+2) 6.00 eV and (+1/0) 5.15 eV below HSE06's conduction-band bottom. That study's energy at a charge of +1 isn't plain r²SCAN's, whose self-interaction tends to spread a carrier. The trapped hole's energy is taken from its orbital, as calculated in the same structure without that carrier.", "At a charge of 0, it has 5 Al at 2.18 to 2.30 Å, where O had 5 Al at 1.90 to 2.24 Å, and lies 0.3 Å off the site. At a charge of +2, it has 1 O at 1.73 Å and 1 Al at 2.34 Å, where O had 5 Al at 1.90 to 2.24 Å (of which 4 Al are now 2.29 to 2.90 Å away), and lies 0.9 Å off the site. At a charge of +4, it has 2 O at 1.63 Å, where O had 5 Al at 1.90 to 2.24 Å (of which 5 Al are now 2.42 to 3.63 Å away), and lies 1.6 Å off the site.", "At a charge of +4, DD-RSH-CAM leaves a force of 1.9 eV/Å, net of any in the perfect cell, on an atom, so that state might gain up to some tenths of an eV by relaxing. With self-interaction taken out, the study in r²SCAN traps a hole 1.85 eV from the valence-band top, at a charge of +1. Methods can differ by half an eV or more on such a carrier, even on one structure.", "In the study in r²SCAN, the last hole at a charge of +4 is bound hardly more deeply, if at all, than one that traps itself in the perfect crystal, which gains 1.28 eV with its self-interaction avoided. So it may belong or pass to the host, and that charge may not be stable. In our tests on nine oxides of Zn, Cd or main-group metals, DD-RSH-CAM's gap was always wider than the measured one, by 0.7 eV on average. So this gap may be too wide, and levels may lie nearer one edge or both than is given.", "The remaining notes are on the crystal's structure and ground state.", "The crystal lies 25 meV per atom above another structure of this formula, a measured one (COD 2300448) in space group R-3c."]}, "run_times": {"this_property": ["Our DFT code, r²SCAN DFPT permittivity and Born charges with their ground state (40 atoms, 24 k-points, further k-points of its own for the field's response): 20 s on 16 vCPUs (AMD EPYC).", "Our DFT code, RPA@r²SCAN dielectric matrix at one q-point with its ground state (40 atoms, 2 k-points, 1,499 empty bands, 150 eV screening cutoff): 49 s on 16 vCPUs (AMD EPYC).", "Our DFT code, DD-RSH-CAM single point (40 atoms, 16 k-points): 92 s on 16 vCPUs (AMD EPYC).", "Our DFT code, r²SCAN single point (40 atoms, 24 k-points): 17 s on 4 vCPUs (AMD EPYC).", "Our DFT code, HSE06 single point (40 atoms, 16 k-points): 67 s on 16 vCPUs (AMD EPYC).", "Our DFT code, r²SCAN single point with band energies (40 atoms, 54 k-points, bands at 4 k-points): 10 s on 16 vCPUs (AMD EPYC).", "Our DFT code, r²SCAN DFPT Γ-point phonons, permittivity and Born charges with their ground state (40 atoms, 24 k-points, further k-points of its own for the field's response): 94 s on 16 vCPUs (AMD EPYC).", "pydefect, finite-size charge corrections, 36 runs: 2 to 3 s each on 4 vCPUs, summing to 80 s.", "Its runs, timed or not, include those on the perfect crystal, and the semilocal search for the defect's structures."]}}